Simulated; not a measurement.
{"formula": "Cs4Ca3Cl10", "space_group": "I4/mmm", "property": "orbital make-up of the electronic states", "method": {"name": "r²SCAN+rVV10, with Löwdin's projections of the states", "program": "our DFT code", "known_error": "In our tests on 61 crystals, our DFT code and VASP agreed within 0.05 eV on a centre and 1 point on a share nine times in ten, but another choice of orbitals often changes a share by 10 to 60% of itself, and typically moves a centre by 0.1 eV, or by 0.3 for an early metal's d and 0.7 for a metal's p."}, "notes": ["Our DFT code projects the states on free atoms' orbitals, made orthogonal by Löwdin's method, and our own script averages over energy, so counts and shares are approximate.", "A shell's centre is the mean energy of the middle 80% of its filled states, over all its element's atoms, and its marks are the means around their 10% and 90% points. Its count includes its share of the bonds, so a formally empty shell has one too.", "Energies are from the valence-band top, and states are counted down to −17 eV. A shell may have gaps between its marks, so its centre is a mean and needn't be a level. Weight in a distant band can pull a mark far out, and the centre too.", "The shares of the highest filled and the lowest empty state are means over any states that are degenerate with them. Those within 0.3 eV can differ, since a flatter band nearby can outweigh that state.", "The empty d shell of Ca is projected on for the shares, and not for the counts.", "The empty d shell of Cs isn't projected on, so the other atoms' shares take in part of that weight.", "The d shell of Ca is wide enough to take in part of the neighbours' states, so its weight in the filled states can be too high.", "These states are calculated without spin–orbit coupling, which would split Cs 5p.", "The remaining notes are on the crystal's structure and ground state.", "The gap of a halide in r²SCAN+rVV10 is typically 25 to 35% too narrow, by our tests."], "caution": "Some of these results are doubtful; see the notes after them.", "values": {"filled_shells": {"Cs 5p": {"electrons_per_atom": 6.0, "centre_eV": -5.86, "lower_mark_eV": -5.9, "upper_mark_eV": -5.8}, "Cl 3p": {"electrons_per_atom": 5.8, "centre_eV": -0.9, "lower_mark_eV": -1.8, "upper_mark_eV": -0.2}}, "shares_within_0.3_eV_of_the_valence_band_top_percent": {"Cl 3p": 98, "the rest": 1}, "shares_within_0.3_eV_of_the_conduction_band_bottom_percent": {"Ca 3d": 33, "Cl 3p": 1, "the rest": 65}, "shares_of_the_highest_filled_state_percent": {"Cl 3p": 100}, "shares_of_the_lowest_empty_state_percent": {"Cl 3p": 1, "the rest": 99}}, "structure": {"cell": {"a": 5.356, "c": 38.466}, "sites": [["Cs", "4e", 0, 0, 0.2987], ["Cs", "4e", 0, 0, 0.4314], ["Ca", "2a", 0, 0, 0], ["Ca", "4e", 0, 0, 0.1404], ["Cl", "4c", 0, 0.5, 0], ["Cl", "4e", 0, 0, 0.0699], ["Cl", "4e", 0, 0, 0.2102], ["Cl", "8g", 0, 0.5, 0.1378]], "relaxed_in": "r²SCAN+rVV10", "starting_structure": "a calculated one from the Alexandria database"}, "ground_state": {"method": "r²SCAN+rVV10", "program": "our DFT code", "energy_above_hull_meV_per_atom": 1, "magnetic_order": "none"}, "notes_on_the_results": {"notes": ["The highest energy at which Cs 5p holds most of the states is −5.73 eV, and the next band begins 3.10 eV above that.", "The rest of the states lies in shells that aren't named, such as most elements' outer s, or in no orbital, as between the atoms. At the conduction-band bottom it is so large that the named shells are a poor description. Most metals' empty p shells aren't projected on, so their neighbours' counts and shares take in part of that weight."]}, "run_times": {"this_property": ["Our DFT code, r²SCAN+rVV10 single point with density of states, 2 runs (17 atoms, 5×5×5 k-mesh, 11×11×11 k-mesh for the density of states): 73 s to 2.1 min each on 16 vCPUs (Intel Xeon).", "Of these, the runs added for the analysis of the shells (methods run: r²SCAN+rVV10) used 33 vCPU-minutes.", "Of these, the runs added for the analysis of the band edges (methods run: r²SCAN+rVV10) used 19 vCPU-minutes.", "A calculation may also rest on runs that weren't added for it."]}}